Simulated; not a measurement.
{"formula": "Ba2Au4In2Al", "space_group": "I4/mmm", "property": "plasma frequency and Fermi velocity", "method": {"name": "r²SCAN", "program": "The DFT code and BoltzTraP2 26.3.1", "known_error": "In our tests on 28 metals, its plasma frequencies missed the measured ones by 13% in the median and were mostly too high, most of all in the magnets Fe and FeSn, at 1.7 and 2.6 times the measured."}, "notes": ["BoltzTraP2 interpolated the bands from 1470 irreducible k-points. The sums over the Fermi surface are at 300 K, without spin–orbit coupling. The plasma frequency is Drude's, unscreened. All electrons are taken to have one mean free path λ, which isn't calculated. Correlations that make electrons heavier are left out."], "structure": {"cell": {"a": 7.185, "c": 9.06}, "sites": [["Ba", "4d", 0, 0.5, 0.25], ["Au", "8h", 0.2536, 0.2536, 0], ["In", "4e", 0, 0, 0.3309], ["Al", "2a", 0, 0, 0]], "relaxed_in": "r²SCAN", "starting_structure": "a calculated one from the Alexandria database"}, "values": {"plasma_frequency_eV": 5.09, "rms_fermi_velocity_1e5_m_per_s": 8.01, "resistivity_times_mean_free_path_1e-16_ohm_m2": 16.1, "lowest_plasma_frequency_eV": 5.03, "highest_plasma_frequency_eV": 5.22, "resistivity_times_mean_free_path_along_best_axis_1e-16_ohm_m2": 15.0, "resistivity_times_mean_free_path_along_worst_axis_1e-16_ohm_m2": 16.7}, "ground_state": {"method": "r²SCAN", "program": "dft", "energy_above_hull_meV_per_atom": 125, "magnetic_order": "none"}, "notes_on_the_results": {"notes": ["The plasma frequency is 5.03 eV in the ab plane and 5.22 along c, with a root mean square of 5.09. On their own k-mesh, these sums have 0.40 states per eV and atom at the Fermi level.", "The resistivity times λ is 16.7 × 10⁻¹⁶ Ω m² in the ab plane and 15.0 along c, with a harmonic mean of 16.1."]}, "run_times": {"this_property": ["r²SCAN single point with band energies (9 atoms, 192 k-points, bands at 40 k-points): 25 s on 4 vCPUs (Intel Xeon).", "r²SCAN single point with band energies, 9 runs (9 atoms, 192 k-points): from 6 s (bands at 102 k-points) to 38 s (bands at 735 k-points) on 16 vCPUs, summing to 3.1 min.", "BoltzTraP2, band interpolation and Boltzmann transport, 5 runs (9 atoms, 6 bands): from 15 s (40 irreducible k-points) to 50 s (1,470 irreducible k-points) on 4 vCPUs (AMD EPYC), summing to 2.1 min.", "Together these used 60 vCPU-minutes."]}}